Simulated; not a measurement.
{"formula": "Ti2WGe6", "space_group": "C222", "property": "relaxed structure and formation energy", "method": {"name": "r²SCAN", "program": "dft", "known_error": "On alloys and other crystals with few anions or none in our tests, it missed measured formation enthalpies by 0.05 eV per atom and volumes by 1.5% on average. Its competing phases and elements may have used any of our builds. Put on one zero, their energies agreed within 0.13 meV per atom in nine of ten, but about one magnetic run in fifty ended in another state."}, "notes": ["A learned potential took the relaxation's first steps, and DFT finished it. No distortion of lower symmetry was looked for, except any that an order of spins or orbitals brings, so the crystal may be unstable against one.", "The values with spin–orbit coupling rest on a further run, with no atom moved. All the others leave it out.", "The hull is built from a list of measured and predicted phases of these elements, in the same method. Most of those were relaxed by a learned potential and then loosely by DFT, which in a few left the potential's cell as it was.", "In our tests the cohesive energies of 22 transition metals missed by 0.4 eV per atom on average, and a compound carries its elements' errors in proportion.", "The states at the Fermi level are averaged over about 0.1 eV.", "A label such as Ge1 counts that element's sites, in the structure's order.", "The formation energy is relative to ω-Ti (lower in r²SCAN than its usual form), bcc W and diamond Ge.", "Our list of phases has no other structure of this formula, so none was compared."], "values": {"formation_energy_eV_per_atom": -0.227, "energy_above_hull_meV_per_atom": 74, "cohesive_energy_eV_per_atom": 4.74, "band_gap_eV": 0.0, "states_at_fermi_level_per_eV_per_atom": 0.26, "unenhanced_sommerfeld_coefficient_mJ_per_K2_per_mol_of_atoms": 0.62, "density_g_per_cm3": 8.54, "volume_Å3_per_atom": 15.45, "magnetic_order": "none", "formation_energy_with_spin_orbit_eV_per_atom": -0.221, "band_gap_with_spin_orbit_eV": 0.0, "states_at_fermi_level_with_spin_orbit_per_eV_per_atom": 0.27, "dimensions_of_bonding": 3, "is_polar": false, "nearest_neighbours_Å": {"Ge–Ge": 2.63, "Ti–Ge": 2.64, "W–Ge": 2.65}, "neighbours": {"Ti": "10 Ge at 2.64 to 2.86 Å, 2 W at 3.31 Å and 2 Ti at 3.32 Å", "W": "10 Ge (4 at 2.65, 2 at 2.81 and 4 at 2.83 Å) and 4 Ti at 3.31 Å", "Ge1": "5 Ge (2 at 2.63, 2 at 2.81 and 1 at 2.86 Å), 2 Ti at 2.64 Å and 3 W (1 at 2.81 and 2 at 2.83 Å)", "Ge2": "5 Ge at 2.63 to 2.88 Å, 1 W at 2.65 Å and 4 Ti at 2.66 to 2.86 Å"}, "lowest_mixture_of_other_formulas": [{"formula": "Ge", "share_of_atoms": 0.469}, {"formula": "Ti9WGe8", "space_group": "P-1", "share_of_atoms": 0.444, "formation_energy_eV_per_atom": -0.679, "structure_is_from": "our own calculations"}, {"formula": "W", "share_of_atoms": 0.086}], "energy_above_that_mixture_meV_per_atom": 74}, "structure": {"cell": {"a": 4.891, "b": 8.484, "c": 6.7}, "sites": [["Ti", "4k", 0.25, 0.25, 0.6671], ["W", "2a", 0, 0, 0], ["Ge", "4g", 0, 0.3314, 0], ["Ge", "8l", 0.242, 0.4179, 0.3324]], "relaxed_in": "r²SCAN", "before_relaxation": {"source": "a calculated one, made by putting other elements into a structure from the Materials Project or the Crystallography Open Database and relaxing it with the learned potential PET-OMat", "space_group": "C222", "cell": {"a": 4.938, "b": 8.564, "c": 6.747}, "sites": [["Ti", "4k", 0.25, 0.25, 0.6675], ["W", "2a", 0, 0, 0], ["Ge", "4g", 0, 0.3312, 0], ["Ge", "8l", 0.2445, 0.4171, 0.3331]]}}, "notes_on_the_results": {"notes": ["No lower state came from starting with parallel or opposed spins.", "Its electrons could fill whole bands, but these overlap the next by at least 1.93 eV."]}, "run_times": {"relaxation_and_ground_state": ["The learned potential PET-MAD, first guess at the structure, which DFT may not use (9 atoms): 18 s on 4 vCPUs (AMD EPYC).", "r²SCAN single point, 7 runs (9 atoms): from 12 s (72 k-points, spin-polarised) to 24 s (240 k-points, spin-polarised, light settings) on 4 vCPUs (AMD EPYC), summing to 2.1 min.", "r²SCAN single point, 5 runs (spin-polarised, light settings): from 15 s (9 atoms, 240 k-points) to 23 s (18 atoms, 147 k-points) on 16 vCPUs (AMD EPYC), summing to 86 s.", "r²SCAN relaxation, 2 runs (9 atoms): 11 s (320 k-points, 6 steps) and 15 s (600 k-points, 4 steps) on 16 vCPUs (AMD EPYC).", "r²SCAN single point with band energies (9 atoms, 320 k-points, bands at 270 k-points): 16 s on 16 vCPUs (AMD EPYC).", "r²SCAN single point with density of states (9 atoms, 180 k-points, 1,440-point k-mesh for the density of states): 11 s on 16 vCPUs (AMD EPYC).", "r²SCAN+SOC single point with density of states (9 atoms, 180 k-points, 1,440-point k-mesh for the density of states): 58 s on 16 vCPUs (AMD EPYC).", "Together these used 62 vCPU-minutes."]}}